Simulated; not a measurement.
{"formula": "CaRuGa5", "space_group": "P4/mmm", "property": "relaxed structure and formation energy", "method": {"name": "r²SCAN", "program": "dft", "known_error": "On alloys and other crystals with few anions or none in our tests, it missed measured formation enthalpies by 0.05 eV per atom and volumes by 1.5% on average. Its competing phases and elements may have used any of our builds. Put on one zero, their energies agreed within 0.13 meV per atom in nine of ten, but about one magnetic run in fifty ended in another state."}, "notes": ["A learned potential took the relaxation's first steps, and DFT finished it. No distortion of lower symmetry was looked for, except any that an order of spins or orbitals brings, so the crystal may be unstable against one.", "The hull is built from a list of measured and predicted phases of these elements, in the same method. Most of those were relaxed by a learned potential and then loosely by DFT, which in a few left the potential's cell as it was.", "In our tests the cohesive energies of 22 transition metals missed by 0.4 eV per atom on average, and a compound carries its elements' errors in proportion.", "The states at the Fermi level are averaged over about 0.1 eV.", "A label such as Ga1 counts that element's sites, in the structure's order.", "The formation energy is relative to fcc Ca, hcp Ru and α-Ga.", "Our list of phases has no other structure of this formula, so none was compared."], "structure": {"cell": {"a": 4.329, "c": 6.8}, "sites": [["Ca", "1a", 0, 0, 0], ["Ru", "1b", 0, 0, 0.5], ["Ga", "1c", 0.5, 0.5, 0], ["Ga", "4i", 0, 0.5, 0.3049]], "relaxed_in": "r²SCAN", "before_relaxation": {"source": "a calculated one from the Alexandria database", "space_group": "P4/mmm", "cell": {"a": 4.349, "c": 6.939}, "sites": [["Ca", "1a", 0, 0, 0], ["Ru", "1b", 0, 0, 0.5], ["Ga", "1c", 0.5, 0.5, 0], ["Ga", "4i", 0, 0.5, 0.3049]]}}, "values": {"formation_energy_eV_per_atom": -0.361, "energy_above_hull_meV_per_atom": 124, "cohesive_energy_eV_per_atom": 3.59, "band_gap_eV": 0.0, "states_at_fermi_level_per_eV_per_atom": 0.42, "unenhanced_sommerfeld_coefficient_mJ_per_K2_per_mol_of_atoms": 0.99, "density_g_per_cm3": 6.38, "volume_Å3_per_atom": 18.2, "magnetic_order": "none", "dimensions_of_bonding": 3, "is_polar": false, "nearest_neighbours_Å": {"Ru–Ga": 2.54, "Ga–Ga": 2.65, "Ca–Ga": 3.0}, "neighbours": {"Ca": "12 Ga (8 at 3.00 and 4 at 3.06 Å)", "Ru": "8 Ga at 2.54 Å [cube]", "Ga1": "8 Ga at 3.00 Å and 4 Ca at 3.06 Å [cuboctahedron]", "Ga2": "2 Ru at 2.54 Å, 7 Ga (1 at 2.65, 2 at 3.00 and 4 at 3.06 Å) and 2 Ca at 3.00 Å"}, "shortest_distances_of_other_pairs_Å": {"Ca–Ru": 3.4}, "lowest_mixture_of_other_formulas": [{"formula": "RuGa3", "space_group": "P4_2/mnm", "share_of_atoms": 0.571, "formation_energy_eV_per_atom": -0.398, "structure_is_from": "the Materials Project"}, {"formula": "CaGa2", "space_group": "P6_3/mmc", "share_of_atoms": 0.429, "formation_energy_eV_per_atom": -0.601, "structure_is_from": "the Materials Project"}], "energy_above_that_mixture_meV_per_atom": 124}, "notes_on_the_results": {"notes": ["No lower state came from starting with parallel or opposed spins."]}, "run_times": {"relaxation_and_ground_state": ["The learned potential PET-MAD, first guess at the structure, which DFT may not use (7 atoms): 13 s on 4 vCPUs (AMD EPYC).", "r²SCAN single point, 9 runs: from 8 s (7 atoms, 640 k-points) to 45 s (14 atoms, 128 k-points, spin-polarised, light settings) on 4 vCPUs (Intel Xeon), summing to 3.6 min.", "r²SCAN relaxation (7 atoms, 294 k-points, 5 steps): 11 s on 4 vCPUs (Intel Xeon).", "r²SCAN relaxation (7 atoms, 640 k-points, 5 steps): 6 s on 16 vCPUs (AMD EPYC).", "r²SCAN single point with band energies (7 atoms, 384 k-points, bands at 179 k-points): 12 s on 4 vCPUs (Intel Xeon).", "Together these used 18 vCPU-minutes."]}}